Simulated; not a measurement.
{"formula": "Cs2Mg3S4", "space_group": "Ibam", "property": "effective masses", "method": {"name": "r²SCAN+rVV10 without spin–orbit coupling or phonons, as the bare bands' conductivity masses, averaged over each edge's carriers at 300 K", "program": "The DFT code and BoltzTraP2 26.3.1", "known_error": "In our tests against HSE06 with spin–orbit coupling, r²SCAN's mean masses were 8% off for the electrons of 12 semiconductors and 13% off for the holes of nine, which were mostly too light."}, "notes": ["A carrier's mass is the harmonic mean over directions.", "The distance to the next band is the least at one k-point, among the states within 0.1 eV of the edge.", "Coordinates of k are in the reciprocal axes of the conventional cell.", "The remaining notes are on the crystal's structure and ground state.", "The gap in r²SCAN+rVV10 is typically 20 to 30% too narrow, by our tests."], "caution": "Some of these results are doubtful; see the notes after them.", "values": {"electron_mass_mₑ": 0.5, "electron_masses_by_direction_mₑ": {"along c": 0.46, "along b": 0.5, "along a": 0.54}, "electron_density_of_states_mass_mₑ": 0.5, "effective_density_of_conduction_states_at_300_K_per_cm3": 8.7e+18, "conduction_bottom_at": "zone-boundary point k = (0, 0, 1)", "distance_to_the_next_conduction_band_eV": 0.39, "hole_mass_mₑ": 2.8, "hole_masses_by_direction_mₑ": {"along c": 1.8, "along b": 3.4, "along a": 4.2}, "hole_density_of_states_mass_mₑ": 3.8, "effective_density_of_valence_states_at_300_K_per_cm3": 1.8e+20, "valence_top_at": "zone-boundary point k = (0, 0, 1)", "distance_to_the_next_valence_band_eV": 0.02}, "structure": {"cell": {"a": 6.059, "b": 11.521, "c": 14.206}, "sites": [["Cs", "8j", 0.2331, 0.3816, 0], ["Mg", "4a", 0, 0, 0.25], ["Mg", "8g", 0, 0.2748, 0.25], ["S", "16k", 0.2172, 0.1349, 0.1537]], "relaxed_in": "r²SCAN+rVV10", "starting_structure": "a calculated one from the Open Quantum Materials Database"}, "ground_state": {"method": "r²SCAN+rVV10", "program": "dft", "energy_above_hull_meV_per_atom": 0, "magnetic_order": "none"}, "notes_on_the_results": {"notes": ["HSE06 puts the conduction bottom at Γ, so the electrons' masses may differ from these."]}, "run_times": {"this_property": ["r²SCAN+rVV10 single point with band energies, 5 runs (18 atoms, 24 k-points): from 6 s (bands at 30 k-points) to 36 s (bands at 320 k-points) on 16 vCPUs (AMD EPYC), summing to 94 s.", "BoltzTraP2, band interpolation and Boltzmann transport (18 atoms, 11 bands, 399 irreducible k-points): 5 s on 4 vCPUs (AMD EPYC).", "Together these used 25 vCPU-minutes."]}}